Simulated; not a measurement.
{"formula": "RuIr3Ga4", "space_group": "I4/mmm", "property": "relaxed structure and formation energy", "method": {"name": "r²SCAN", "program": "our DFT code", "known_error": "On alloys and other crystals with few anions or none in our tests, it missed measured formation enthalpies by 0.05 eV per atom and volumes by 1.5% on average. Its competing phases and elements may have used any of our builds. Put on one zero, their energies agreed within 0.13 meV per atom in nine of ten, but about one magnetic run in fifty ended in another state."}, "notes": ["A learned potential took the relaxation's first steps, and DFT finished it. No distortion of lower symmetry was looked for, except any that an order of spins or orbitals brings, so the crystal may be unstable against one.", "The values with spin–orbit coupling rest on a further run, with no atom moved. All the others leave it out. In our tests on six compounds, our DFT code and VASP differed by 0.01 eV per atom on average in the coupling's effect on the formation energy.", "The hull is built from a list of measured and predicted phases of these elements, in the same method. Most of those were relaxed by a learned potential and then loosely by DFT, which in a few left the potential's cell as it was.", "In our tests the cohesive energies of 22 transition metals missed by 0.4 eV per atom on average, and a compound carries its elements' errors in proportion.", "The states at the Fermi level are averaged over about 0.1 eV.", "A label such as Ir1 counts that element's sites, in the structure's order.", "The formation energy is relative to hcp Ru, fcc Ir and α-Ga."], "caution": "Some of these results are doubtful; see the notes after them.", "values": {"formation_energy_eV_per_atom": -0.472, "energy_above_hull_meV_per_atom": 0, "cohesive_energy_eV_per_atom": 5.35, "band_gap_eV": 0.0, "states_at_fermi_level_per_eV_per_atom": 0.17, "unenhanced_sommerfeld_coefficient_mJ_per_K2_per_mol_of_atoms": 0.41, "density_g_per_cm3": 14.5, "volume_Å3_per_atom": 13.69, "magnetic_order": "none", "formation_energy_with_spin_orbit_eV_per_atom": -0.45, "band_gap_with_spin_orbit_eV": 0.0, "states_at_fermi_level_with_spin_orbit_per_eV_per_atom": 0.18, "dimensions_of_bonding": 3, "is_polar": false, "nearest_neighbours_Å": {"Ir–Ga": 2.59, "Ru–Ga": 2.59}, "neighbours": {"Ru": "8 Ga at 2.59 Å and 6 Ir at 3.01 Å", "Ir1": "8 Ga at 2.59 Å, 4 Ru at 3.01 Å and 2 Ir at 3.02 Å", "Ir2": "8 Ga (4 at 2.62 and 4 at 2.63 Å), 1 Ru at 3.01 Å and 5 Ir (4 at 3.01 and 1 at 3.02 Å)", "Ga": "2 Ru at 2.59 Å, 6 Ir (2 at 2.59, 2 at 2.62 and 2 at 2.63 Å) and 6 Ga (1 at 2.96, 4 at 3.01 and 1 at 3.07 Å)"}, "lowest_mixture_of_other_formulas": [{"formula": "RuIr5Ga6", "space_group": "Immm", "share_of_atoms": 0.5, "formation_energy_eV_per_atom": -0.467, "structure_is_from": "Alexandria"}, {"formula": "RuIr2Ga3", "space_group": "Cmmm", "share_of_atoms": 0.5, "formation_energy_eV_per_atom": -0.464, "structure_is_from": "Alexandria"}], "energy_above_that_mixture_meV_per_atom": -6}, "structure": {"cell": {"a": 4.261, "c": 12.067}, "sites": [["Ru", "2a", 0, 0, 0], ["Ir", "2b", 0, 0, 0.5], ["Ir", "4e", 0, 0, 0.2494], ["Ga", "8g", 0, 0.5, 0.1227]], "relaxed_in": "r²SCAN", "before_relaxation": {"source": "a guess, made by putting other elements into another crystal's structure, and relaxing or resizing it with learned potentials", "space_group": "I4/mmm", "cell": {"a": 4.259, "c": 12.072}, "sites": [["Ru", "2a", 0, 0, 0], ["Ir", "2b", 0, 0, 0.5], ["Ir", "4e", 0, 0, 0.2483], ["Ga", "8g", 0, 0.5, 0.1224]]}}, "notes_on_the_results": {"notes": ["Learned potentials relaxed some other structures of this formula and put them higher, and DFT didn't calculate them, so one may still be lower. The nearest is in space group Pmmm, and is estimated to lie about 10 meV per atom higher.", "The relaxed crystal is itself among the listed phases, one built by analogy with a form of Sc₄RuIr₃.", "No lower state came from starting with parallel spins."]}, "run_times": {"relaxation_and_ground_state": ["The learned potential PET-MAD, first guess at the structure, which DFT may not use (8 atoms): 9 s on 4 vCPUs (AMD EPYC).", "Our DFT code, r²SCAN single point, 5 runs (8 atoms): from 8 s (100 k-points, spin-polarised) to 13 s (800 k-points) on 4 vCPUs (AMD EPYC), summing to 47 s.", "Our DFT code, r²SCAN relaxation (8 atoms, 400 k-points, 4 steps): 19 s on 4 vCPUs (AMD EPYC).", "Our DFT code, r²SCAN single point with band energies (8 atoms, 400 k-points, bands at 184 k-points): 20 s on 4 vCPUs (AMD EPYC).", "Our DFT code, r²SCAN single point with density of states (8 atoms, 243 k-points, 1,944-point k-mesh for the density of states): 16 s on 4 vCPUs (AMD EPYC).", "Our DFT code, r²SCAN+SOC single point with density of states (8 atoms, 243 k-points, 1,944-point k-mesh for the density of states): 18 s on 16 vCPUs (AMD EPYC).", "Together these used 12 vCPU-minutes."]}}